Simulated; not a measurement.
{"formula": "La4Cu6MnS10", "space_group": "P-1", "property": "surface energy and band edges", "of": {"face": "(1 -1 3)", "termination": "half a plane of S, with half a plane of S at 1.35 Å and La at 1.50 Å beneath it as cut"}, "method": {"name": "r²SCAN on a slab, with HSE06 for the band edges that are marked so", "program": "dft", "known_error": "Magnets with a gap are untested, and on ten faces of other crystals ionisation energies were on average 0.8 eV too low in r²SCAN and 0.4 eV off in HSE06, and up to 1.7 and 1.1 too low."}, "notes": ["The slab was started in the crystal's magnetic order, and no other was tried at the face.", "The band edges are the crystal's own, and leave out the face's states in the gap.", "The moments are sizes, for each element's outermost atoms, however deep those lie. Each is within a sphere whose radius is about 0.4 of its atom's shortest bond, so a change in that bond at the face changes the value by that alone.", "The cut isn't flat, but goes round some atoms.", "The slab's atoms weren't shaken in DFT, so any distortion that orders the orbitals at the face may have been missed. In our tests with a U on six faces whose ions have a choice of orbitals, shaking lowered two surface energies, by 12 and 23%.", "The slab is bare and stoichiometric. A learned potential (PET-OMat) chose its cut and starting positions, from which r²SCAN relaxed it, with its middle held. A reconstruction may have been missed.", "The remaining notes are on the crystal's structure and ground state.", "r²SCAN can choose the wrong magnetic order, or give one to a crystal that really has none."], "caution": "Some of these results are doubtful; see the notes after them.", "structure": {"cell": {"a": 6.604, "b": 7.301, "c": 8.822, "alpha": 83.56, "beta": 74.3, "gamma": 89.86}, "sites": [["La", "2i", 0.2234, 0.426, 0.6722], ["La", "2i", 0.4421, 0.0899, 0.2523], ["Cu", "2i", 0.057, 0.8391, 0.5492], ["Cu", "2i", 0.1671, 0.4041, 0.0734], ["Cu", "2i", 0.2764, 0.7039, 0.1543], ["Mn", "1a", 0, 0, 0], ["S", "2i", 0.0293, 0.9142, 0.283], ["S", "2i", 0.1802, 0.4069, 0.3315], ["S", "2i", 0.1804, 0.6924, 0.9187], ["S", "2i", 0.372, 0.2056, 0.9258], ["S", "2i", 0.41, 0.7707, 0.4997]], "relaxed_in": "r²SCAN", "starting_structure": "a measured one from the Crystallography Open Database", "slab": {"atoms": 126, "thickness_A": 15.5, "surface_cell": {"a": 9.86, "b": 16.02, "gamma": 86.0}}}, "values": {"surface_energy_J_per_m2": 0.7, "ionisation_energy_eV": 5.11, "electron_affinity_eV": 3.34, "ionisation_energy_hse06_eV": 5.64, "electron_affinity_hse06_eV": 3.12, "gap_at_face_eV": 1.47, "filled_surface_states_above_valence_top_eV": 0.3, "tensile_surface_stress_averaged_over_directions_N_per_m": 0.5, "outer_atoms_move_out_from_slab_middle_A": {"S": -0.08}, "moment_within_spheres_of_topmost_atoms_μB": {"Mn": 4.18}, "their_moment_within_spheres_in_the_crystal_μB": {"Mn": 4.34}}, "ground_state": {"method": "r²SCAN", "program": "dft", "energy_above_hull_meV_per_atom": 6, "magnetic_order": "antiferromagnetic"}, "notes_on_the_results": {"notes": ["Relaxing forms new Cu–S bonds of 2.39 Å in place of severed ones.", "It moves Cu atoms by up to 1.3 Å, so the values are of a face that has rearranged, and may no longer end as it was cut.", "The cut breaks 10.2 La–S (2.88 to 3.11 Å), 5.1 Cu–S (2.34 to 2.41 Å) and 1.3 Mn–S (2.56 Å) bonds per nm², besides 5.1 La–Cu (3.37 to 3.47 Å) and 0.6 Cu–Cu (2.59 Å) contacts, for the two new faces together.", "Another cut of this face gives 0.72 J/m².", "The remaining notes are on the crystal's structure and ground state.", "Without a U, the gap in r²SCAN of a compound with moments on an open d shell can be several times too narrow."]}, "run_times": {"this_property": ["The learned potential PET-OMat, first guess at the structure, which DFT may not use (42 atoms): 11 s on 4 vCPUs (AMD EPYC).", "The learned potential PET-OMat, screening and relaxations of candidate slabs, 4 runs: from 2.4 min (at most 96 atoms, 1 face) to 9.6 min (at most 180 atoms, 7 faces) on 16 vCPUs (AMD EPYC), summing to 22 min.", "r²SCAN relaxation in a fixed cell, 9 runs (spin-polarised, cell with vacuum): from 50 s (84 atoms, 4 k-points, 6 steps) to 5.8 min (126 atoms, 4 k-points, 7 steps) on 16 vCPUs, summing to 27 min.", "r²SCAN single point, 16 runs (spin-polarised): from 19 s (84 atoms, 1 k-point, cell with vacuum) to 7.4 min (126 atoms, 6 k-points, cell with vacuum) on 16 vCPUs, summing to 37 min.", "r²SCAN single point with band energies, 5 runs (spin-polarised): from 17 s (42 atoms, 18 k-points, bands at 1 k-point) to 18 min (126 atoms, 6 k-points, bands at 14 k-points, cell with vacuum) on 16 vCPUs, summing to 46 min.", "HSE06 single point with band energies (42 atoms, 8 k-points, bands at 3 k-points, spin-polarised): 84 s on 32 vCPUs (AMD EPYC).", "HSE06 single point, 4 runs (84 atoms, spin-polarised, cell with vacuum): from 4.2 min (1 k-point) to 13 min (4 k-points) on 16 vCPUs, summing to 33 min.", "Together these used 45 vCPU-hours.", "These runs were for 5 cuts of its faces together."]}}